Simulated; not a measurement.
{"material": "AlN with Sc on 25% of the cation sites, as a (0001) film at +3% biaxial strain", "series": ["AlN with n Sc on cation sites, in a cell of 48 formula units, as a film at +3% strain: the number n changes", "AlN with 12 Sc on cation sites, in a cell of 48 formula units, as a film: the strain changes"], "method": "Plane-wave PAW DFT in our DFT code, with static nuclei, in a neutral periodic cell of 48 formula units, Al36Sc12N48. Structures were searched with the learned potential PET-MAD, which also proposed the steps, and relaxed on r²SCAN+rVV10's forces at the k-point (¼, ¼, ¼). Values in r²SCAN, PBEsol and LDA are each relaxed again in that functional, on its own lattice, and HSE06's are single points on the r²SCAN+rVV10 structures. Energies, gaps and charges are taken on four k-points that include Γ, after a search for lower electronic states, which also tries spin in the main method, and in the others if the gap is narrow. A gap is between the last filled and the first empty level there, a defect's included. The smooth cutoff is centred at 570 eV, or 510 eV in HSE06. The film is a bulk cell with no surfaces, whose plane is held at this strain from the same composition's stress-free wurtzite phase (positive is tensile). Its height is free. The cations are in one fixed quasi-random arrangement. Coordinations are Hoppe's effective ones, with their weighted bond lengths. The dopants' and vacancies' sites aren't searched again in the reversed state, so it can differ in energy. Uniform reversal is a climbing elastic band on which the columns of atoms along c are held in step. The atoms are otherwise free. A barrier is its top over the starting state. That top wasn't tested for a second unstable direction, so a lower way may lie beside it. The polarisation is half the charge that a reversal moves along c, by Berry phases. Those phases, and the images' and the reversed state's energies, are at (¼, ¼, ¼). The steepest slope is the field along c at which the band's own path would run downhill throughout. Nothing is relaxed in a field, so it only estimates the intrinsic coercive field. Real films switch by nuclei and moving walls, at lower fields. The free path holds no atoms, and its barrier depends on the cell's size. It was searched with PET-MAD, on which its way between the saddles rests. The other methods have only the saddle that is highest in the main one.", "known_errors": ["The checks against measurements give mean differences, for r²SCAN+rVV10 unless another method is named. Our marks were set beforehand. A value's is in brackets, and changes between compositions or stresses have to be within 50% of their size, with 80% going the right way.", "The polarisation, against the remanent one of AlScN, AlBN, AlYN, AlGdN, GaScN and ZnMgO films: 7% off on 15 values (mark 10%); the changes are 37% off; 6 of 6 go the right way. This met our marks.", "The steepest slope of a uniform reversal's energy against its polarisation, in stress-free cells, against alloy films' coercive fields: 4.0 times as large on 9 values (mark 50%). This missed our marks. In clamped AlScN it's 6 times. Films switch by nuclei and moving walls.", "That slope's relative changes, against those of coercive fields: the changes are 39% off; 12 of 14 go the right way. This met our marks.", "Barriers have no measured values. Other dopants weren't checked, nor the effects of vacancies.", "VASP's r²SCAN+rVV10 differs by 1% on 6 barriers (of 228 meV per formula unit on average).", "In undoped crystals, on 24 barriers (of 409 meV per formula unit on average), the differences from the RPA are 3% for r²SCAN+rVV10, 4% for r²SCAN, 8% for PBEsol, 4% for LDA and 2% for HSE06.", "The free path is searched twice, the second time harder, and the lower sound one is kept. ", "Our DFT code warns that the Berry phases' mesh is coarse, but 2×2×4 k-points changed 7 polarisations by 0.2% at most.", "Another quasi-random arrangement of the dopants changed 12 uniform barriers by 4% on average, and 19 meV per formula unit at most."], "starting_state": {"r²SCAN+rVV10": {"a_A": 3.317, "c_A": 4.822, "c_over_a": 1.454, "mean_u": 0.4076, "least_and_most_buckling_of_a_column_A": [0.19, 0.52], "volume_per_cation_site_A3": 22.97, "by_element": {"Al": {"coordination": 4.0, "bond_A": 1.923, "bader_charge_e": 2.49}, "Sc": {"coordination": 4.1, "bond_A": 2.108, "bader_charge_e": 1.9}, "N": {"coordination": 3.8, "bond_A": 1.954, "bader_charge_e": -2.34}}, "mean_stress_in_the_plane_GPa": 9.0}, "gap_eV": {"r²SCAN+rVV10": 3.26, "HSE06": 4.14}}, "uniform_reversal": {"by the layered hexagonal structure": {"motion": "Each buckled layer flattens, and buckles the other way.", "barrier_meV_per_formula_unit": {"r²SCAN+rVV10": 101.2, "r²SCAN": 111.4, "PBEsol": 68.4, "LDA": 60.3, "HSE06": 101.2}, "polarisation_uC_per_cm2": {"r²SCAN+rVV10": 96.6, "r²SCAN": 97.8, "PBEsol": 92.8, "LDA": 92.4}, "steepest_slope_as_a_field_there_and_back_MV_per_cm": {"r²SCAN+rVV10": [13.3, 12.8], "r²SCAN": [14.2, 13.6], "PBEsol": [9.7, 9.3], "LDA": [9.0, 8.6]}, "reversed_state's_energy_meV_per_formula_unit": {"r²SCAN+rVV10": 3.2, "r²SCAN": 3.3, "PBEsol": 2.8, "LDA": 2.9}, "r²SCAN+rVV10": {"anions'_mean_travel_against_the_cations_A": 0.89, "effective_charge_of_an_anion_over_that_travel_e": -3.11, "images": {"charge_switched_uC_per_cm2": [0.0, 7.5, 17.3, 29.5, 45.4, 67.6, 97.0, 125.9, 147.0, 162.8, 175.0, 184.6, 193.1], "energy_meV_per_formula_unit": [0.0, 6.0, 22.9, 45.8, 70.8, 92.4, 100.9, 92.1, 72.1, 48.3, 26.2, 10.1, 3.2], "largest_force_left_eV_per_A": 0.03}}, "top": {"r²SCAN+rVV10": {"a_A": 3.317, "c_A": 4.335, "c_over_a": 1.307, "mean_u": 0.5004, "least_and_most_buckling_of_a_column_A": [-0.01, 0.01], "volume_per_cation_site_A3": 20.65, "by_element": {"Al": {"coordination": 4.2, "bond_A": 1.924, "bader_charge_e": 2.52}, "Sc": {"coordination": 4.7, "bond_A": 2.079, "bader_charge_e": 1.87}, "N": {"coordination": 4.2, "bond_A": 1.956, "bader_charge_e": -2.36}}, "mean_stress_in_the_plane_GPa": -10.4}, "gap_eV": {"r²SCAN+rVV10": 2.08, "HSE06": 2.91}}}}, "lowest_free_path_found": {"search": "PET-MAD relaxed 10 paths, towards 1 reversed state. The one that was kept, by its r²SCAN+rVV10 top, began as the route by the layered hexagonal structure, taken by single columns. It has 18 high summits in PET-MAD, of which r²SCAN+rVV10 refined 1.", "barrier_meV_per_formula_unit": {"r²SCAN+rVV10": 55.7, "r²SCAN": 55.5, "PBEsol": 49.1, "LDA": 48.8, "HSE06": 54.0}, "r²SCAN+rVV10": {"barrier_eV_per_cell": 2.67, "barrier_over_the_lowest_uniform_one": 0.55, "columns_at_the_top": {"under a fifth of the way": 13, "on their way": 2, "over four fifths of the way": 9}}, "top": {"r²SCAN+rVV10": {"a_A": 3.317, "c_A": 4.78, "c_over_a": 1.441, "mean_u": 0.4825, "least_and_most_buckling_of_a_column_A": [-0.5, 0.5], "volume_per_cation_site_A3": 22.77, "by_element": {"Al": {"coordination": 3.9, "bond_A": 1.915, "bader_charge_e": 2.5}, "Sc": {"coordination": 4.2, "bond_A": 2.104, "bader_charge_e": 1.9}, "N": {"coordination": 3.8, "bond_A": 1.946, "bader_charge_e": -2.35}}, "mean_stress_in_the_plane_GPa": 5.9}, "gap_eV": {"r²SCAN+rVV10": 2.87, "HSE06": 3.74}}}, "changes": {"from": "AlN with Sc on 25% of the cation sites, as a (0001) film at 0% biaxial strain", "the barrier to uniform reversal by the layered hexagonal structure, in meV per formula unit": {"r²SCAN+rVV10": -181.0, "r²SCAN": -180.1, "PBEsol": -171.8, "LDA": -176.2, "HSE06": -178.8, "methods_agree_on_the_sign": "yes"}, "the barrier on the lowest free path found, in meV per formula unit": {"r²SCAN+rVV10": -21.1, "r²SCAN": -18.9, "PBEsol": -24.3, "LDA": -27.1, "HSE06": -19.9, "methods_agree_on_the_sign": "yes"}, "the polarisation that reverses by the layered hexagonal structure, in μC/cm²": {"r²SCAN+rVV10": -20.3, "r²SCAN": -19.4, "PBEsol": -22.8, "LDA": -24.2, "methods_agree_on_the_sign": "yes"}}, "r²SCAN+rVV10_structure_at_the_top_by_the_layered_hexagonal_structure": {"cell_A": [[9.95, 0.0, 0.0], [0.0, 11.49, 0.0], [0.0, 0.0, 8.67]], "fractional_positions": {"Al": "0.9960 0.0057 0.9762; 0.1561 0.2534 0.9787; 0.9981 0.1644 0.2291; 0.1625 0.4140 0.2240; 0.9955 0.0024 0.4772; 0.1564 0.2513 0.4744; 0.9940 0.1675 0.7242; 0.1554 0.4162 0.7284; 0.9977 0.4994 0.9741; 0.9999 0.6683 0.2319; 0.1593 0.9207 0.2299; 0.9965 0.5007 0.4789; 0.1588 0.7525 0.4771; 0.9940 0.6654 0.7216; 0.1579 0.9188 0.7237; 0.3279 0.1719 0.2290; 0.5014 0.4121 0.2292; 0.5059 0.2473 0.4744; 0.3313 0.4953 0.9775; 0.5054 0.7453 0.9724; 0.5032 0.9199 0.2299; 0.5062 0.7512 0.4810; 0.5062 0.9153 0.7239; 0.8371 0.2508 0.9740; 0.6706 0.1620 0.2333; 0.6727 0.9980 0.4774; 0.8334 0.2485 0.4796; 0.6740 0.1628 0.7217; 0.8373 0.4160 0.7256; 0.6720 0.5033 0.9740; 0.8358 0.7495 0.9741; 0.8395 0.9177 0.2322; 0.6728 0.5004 0.4792; 0.8366 0.7520 0.4791; 0.6761 0.6700 0.7247; 0.8382 0.9160 0.7213", "Sc": "0.1563 0.7511 0.9764; 0.3308 0.9990 0.9789; 0.5053 0.2511 0.9824; 0.3330 0.9980 0.4757; 0.3261 0.1716 0.7252; 0.5082 0.4177 0.7260; 0.3330 0.6668 0.2267; 0.3284 0.4924 0.4749; 0.3323 0.6699 0.7256; 0.6747 0.9950 0.9766; 0.8364 0.4130 0.2275; 0.6710 0.6698 0.2282", "N": "0.9986 0.0037 0.2290; 0.1590 0.2498 0.2271; 0.9969 0.1651 0.4776; 0.1492 0.4111 0.4751; 0.9972 0.0045 0.7249; 0.1473 0.2564 0.7268; 0.9965 0.1683 0.9764; 0.1613 0.4175 0.9780; 0.0102 0.5076 0.2272; 0.1556 0.7580 0.2319; 0.9980 0.6644 0.4789; 0.1517 0.9146 0.4762; 0.9977 0.5021 0.7261; 0.1505 0.7562 0.7219; 0.9857 0.6580 0.9752; 0.1519 0.9247 0.9774; 0.3324 0.0022 0.2286; 0.5027 0.2449 0.2346; 0.3291 0.1810 0.4715; 0.5148 0.4114 0.4738; 0.3322 0.9888 0.7249; 0.5131 0.2414 0.7230; 0.3194 0.1769 0.9823; 0.5042 0.4279 0.9804; 0.3322 0.4837 0.2230; 0.5011 0.7615 0.2299; 0.3321 0.6766 0.4778; 0.5136 0.9131 0.4789; 0.3204 0.4910 0.7295; 0.5151 0.7529 0.7238; 0.3416 0.6608 0.9766; 0.5018 0.9044 0.9754; 0.6707 0.9977 0.2338; 0.8340 0.2380 0.2317; 0.6699 0.1629 0.4765; 0.8346 0.4152 0.4825; 0.6726 0.9984 0.7208; 0.8325 0.2506 0.7222; 0.6818 0.1689 0.9787; 0.8352 0.4145 0.9708; 0.6587 0.4949 0.2262; 0.8466 0.7574 0.2320; 0.6713 0.6660 0.4820; 0.8361 0.9166 0.4779; 0.6835 0.5083 0.7276; 0.8364 0.7534 0.7216; 0.6721 0.6681 0.9714; 0.8489 0.9088 0.9761"}}, "run_times": ["one route's r²SCAN+rVV10 relaxations and elastic bands in our DFT code, with starts and steps from PET-MAD (96 atoms): 485 s on 8 vCPUs (AMD EPYC).", "a search for paths with PET-MAD, and its r²SCAN+rVV10 saddles in our DFT code, 2 runs (96 atoms): 2,426 to 4,765 s each on 16 vCPUs (AMD EPYC).", "r²SCAN+rVV10 single points in our DFT code, with a search for lower electronic states and Bader charges (96 atoms): 190 s on 16 vCPUs (AMD EPYC).", "the phases, bands and saddle relaxed again in r²SCAN, in our DFT code, with steps from PET-MAD (96 atoms): 390 s on 8 vCPUs (AMD EPYC).", "r²SCAN single points in our DFT code, with a search for lower electronic states (96 atoms): 99 s on 16 vCPUs (AMD EPYC).", "the phases, bands and saddle relaxed again in PBEsol, in our DFT code, with steps from PET-MAD (96 atoms): 252 s on 8 vCPUs (AMD EPYC).", "PBEsol single points in our DFT code, with a search for lower electronic states (96 atoms): 30 s on 16 vCPUs (AMD EPYC).", "the phases, bands and saddle relaxed again in LDA, in our DFT code, with steps from PET-MAD (96 atoms): 283 s on 8 vCPUs (AMD EPYC).", "LDA single points in our DFT code, with a search for lower electronic states (96 atoms): 28 s on 16 vCPUs (AMD EPYC).", "HSE06 single points in our DFT code, with a search for lower electronic states (96 atoms): 32 s on one H200.", "r²SCAN+rVV10 single points in our DFT code, with a search for lower electronic states and Berry phases (96 atoms): 252 s on 16 vCPUs (AMD EPYC).", "r²SCAN single points in our DFT code, with a search for lower electronic states and Berry phases (96 atoms): 201 s on 16 vCPUs (AMD EPYC).", "PBEsol single points in our DFT code, with a search for lower electronic states and Berry phases (96 atoms): 58 s on 16 vCPUs (AMD EPYC).", "LDA single points in our DFT code, with a search for lower electronic states and Berry phases (96 atoms): 57 s on 16 vCPUs (AMD EPYC)."]}